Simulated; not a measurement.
{"formula": "Ga4SnO8", "space_group": "C2/m", "property": "electric field gradients and quadrupole couplings", "method": {"name": "r²SCAN", "program": "dft", "known_error": "In our tests on 74 crystals, 83 quadrupole couplings of various elements lay typically 10% from the measured ones, and within 25% four times in five, though small ones can be far off."}, "notes": ["The gradients are for atoms at rest. Vzz is the tensor's principal value of largest size. A coupling is the size of eQVzz/h, for the isotope's tabulated quadrupole moment Q (Stone, IAEA, INDC(NDS)-0833, 2021). A site's number counts its element's sites in the structure's order.", "Spin–orbit coupling is left out, which can move the gradients at and beside Sn. In our tests it moved some heavy elements' by next to nothing, and Bi's in Bi₂Se₃ by over half.", "The remaining notes are on the crystal's structure and ground state.", "The gap in r²SCAN is typically 20 to 30% too narrow, by our tests."], "caution": "Some of these results are doubtful; see the notes after them.", "structure": {"cell": {"a": 12.133, "b": 3.093, "c": 9.591, "beta": 123.43}, "sites": [["Ga", "4i", 0.2395, 0, 0.6335], ["Ga", "4i", 0.4649, 0, 0.2932], ["Sn", "2a", 0, 0, 0], ["O", "4i", 0.1037, 0, 0.6827], ["O", "4i", 0.172, 0, 0.2278], ["O", "4i", 0.3543, 0, 0.54], ["O", "4i", 0.4372, 0, 0.0834]], "relaxed_in": "r²SCAN", "starting_structure": "a calculated one from the Open Quantum Materials Database"}, "values": {"sites": {"Ga1": {"Vzz_1e21_V_per_m2": 3.06, "asymmetry": 0.72, "Vzz_axis": "at 53° to its shortest bond (to O)", "isotope": "69Ga", "quadrupole_coupling_size_MHz": 12.7, "highest_NQR_line_MHz": 6.86}, "Ga2": {"Vzz_1e21_V_per_m2": -2.11, "asymmetry": 0.95, "Vzz_axis": "along b", "isotope": "69Ga", "quadrupole_coupling_size_MHz": 8.72, "highest_NQR_line_MHz": 4.98}, "Sn": {"Vzz_1e21_V_per_m2": -8.01, "asymmetry": 0.63}, "O1": {"Vzz_1e21_V_per_m2": -10.7, "asymmetry": 0.13, "isotope": "17O", "quadrupole_coupling_size_MHz": 6.62, "highest_NQR_line_MHz": 1.98}, "O2": {"Vzz_1e21_V_per_m2": -9.37, "asymmetry": 0.24, "isotope": "17O", "quadrupole_coupling_size_MHz": 5.8, "highest_NQR_line_MHz": 1.72}, "O3": {"Vzz_1e21_V_per_m2": 3.57, "asymmetry": 0.09, "isotope": "17O", "quadrupole_coupling_size_MHz": 2.21, "highest_NQR_line_MHz": 0.662}, "O4": {"Vzz_1e21_V_per_m2": -8.62, "asymmetry": 0.43, "isotope": "17O", "quadrupole_coupling_size_MHz": 5.34, "highest_NQR_line_MHz": 1.55}}}, "ground_state": {"method": "r²SCAN", "program": "dft", "energy_above_hull_meV_per_atom": 10, "magnetic_order": "none"}, "notes_on_the_results": {"notes": ["By Löwdin's projections, Ga1's p orbital along the axis of Vzz holds 0.41 electrons, and the two across it 0.42 each on average; Ga2's p orbital along the axis of Vzz holds 0.41 electrons, and the two across it 0.40 each on average. These counts move charge from anions to cations, so they compare only between sites with like neighbours, and to about 0.03 electron. In our tests an imbalance of under 0.2 electron followed the gradient poorly.", "Where the asymmetry is near 1, Vzz's sign and axis say little."]}, "run_times": {"this_property": ["r²SCAN single point with electric field gradients (13 atoms, 240 k-points): 11 s on 4 vCPUs (AMD EPYC).", "r²SCAN single point (13 atoms, 240 k-points): 17 s on 4 vCPUs (AMD EPYC).", "Together these used 1.9 vCPU-minutes."]}}